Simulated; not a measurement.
{"formula": "Cs3Hg2MnCl9", "space_group": "R-3m", "property": "altermagnetism and spin splitting", "method": {"name": "r²SCAN+U+rVV10 (U = 1.7 eV on Mn)", "program": "dft", "known_error": "Its classing of a given order agreed with a second analysis for all 137 antiferromagnets in our tests, so it is as sure as the calculated order and structure."}, "notes": ["These values belong to the calculated collinear order, which may well not be the real one, and another order would have others.", "The values leave out spin–orbit coupling.", "The remaining notes are on the crystal's structure and ground state.", "In our tests on five chlorides and bromides, the gap in r²SCAN with a U was up to 1.5 eV too narrow.", "r²SCAN+U+rVV10 can choose the wrong magnetic order, or give one to a crystal that really has none."], "caution": "The crystal's structure or ground state is in some doubt; see the notes after the results.", "values": {"is_altermagnet": false, "largest_spin_moment_within_a_sphere_μB": 4.5}, "structure": {"cell": {"a": 7.347, "c": 28.275}, "sites": [["Cs", "3a", 0, 0, 0], ["Cs", "6c", 0, 0, 0.2212], ["Hg", "6c", 0, 0, 0.3873], ["Mn", "3b", 0, 0, 0.5], ["Cl", "9e", 0.5, 0, 0], ["Cl", "18h", 0.1631, 0.8369, 0.5529]], "relaxed_in": "r²SCAN+U+rVV10 (U = 1.7 eV on Mn)", "starting_structure": "a calculated one, made by putting other elements into a structure from the Materials Project or the Crystallography Open Database and relaxing it with the learned potential PET-OMat"}, "ground_state": {"method": "r²SCAN+U+rVV10", "program": "dft", "energy_above_hull_meV_per_atom": 13, "magnetic_order": "antiferromagnetic", "kind_of_order_is_decided_in_this_method": false}, "notes_on_the_results": {"notes": ["In the calculated order, spins are opposed in 2/3 of the Mn–Mn pairs at 7.35 Å and in 1/3 at 10.34 Å. The real crystal's pattern can be another.", "It isn't an altermagnet, since a translation takes one spin's atoms to the other's, which makes the two spins' bands the same at every k-point. None of the orders that were searched is one.", "The remaining notes are on the crystal's structure and ground state.", "The magnetic order is undecided, since the lowest states are too close to rank with confidence. The spins lie 7.3 Å or more apart and hardly couple, so they would be paramagnetic at all but the lowest temperatures."]}}